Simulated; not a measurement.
{"formula": "SrBiAs", "space_group": "Cmcm", "property": "Bader charges", "method": {"name": "r²SCAN+rVV10, with Bader's analysis of the density", "program": "our DFT code", "known_error": "In our tests on over 100 crystals, our DFT code's and VASP's mean charges of an element differed by 0.01 e in the median, and by about 0.3 e at most, in perchlorates, where our DFT code's match a calculation with all the electrons."}, "notes": ["A Bader charge is not an oxidation state: in a salt it's usually smaller, and in an alloy it also counts how the atoms share the space.", "Our own script averages the atoms' charges, and gives any maximum of the density on a bond between two like atoms of a non-metal or metalloid to those atoms.", "Electrons between the atoms, as in an electride, count as an atom's unless the density has a maximum there.", "The values leave out spin–orbit coupling."], "values": {"mean_charges_e": {"Sr": 1.4, "Bi": -0.51, "As": -0.9}, "mean_basin_volumes_Å3": {"Sr": 20.2, "Bi": 37.8, "As": 32.1}}, "structure": {"cell": {"a": 4.531, "b": 18.227, "c": 4.362}, "sites": [["Sr", "4c", 0, 0.0955, 0.25], ["Bi", "4c", 0, 0.7448, 0.25], ["As", "4c", 0, 0.4626, 0.25]], "relaxed_in": "r²SCAN+rVV10", "starting_structure": "a calculated one from the Alexandria database"}, "ground_state": {"method": "r²SCAN+rVV10", "program": "our DFT code", "energy_above_hull_meV_per_atom": 43, "magnetic_order": "none"}, "notes_on_the_results": {"notes": ["The remaining notes are on the crystal's structure and ground state.", "Another structure of this formula, one from Alexandria in space group Cmcm, which starts out like the crystal and relaxes to a lower minimum, lies 5 meV per atom below the crystal."]}, "run_times": {"this_property": ["Our DFT code, r²SCAN+rVV10 single point with Bader charges (6 atoms, 512 k-points): 29 s on 4 vCPUs (AMD EPYC)."]}}